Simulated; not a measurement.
{"series": "A film of wurtzite Al₀.₆₇Sc₀.₃₃N (0001), 8 cation planes thick, at the polar bulk's lattice, between two like electrodes, with Ga in place of all the outermost cations at the top face", "what_changes": "both electrodes", "about": "These values are gathered from the members' own records, and the series may have further members that aren't given here. A pair of members is compared in the methods that have both. The methods disagree on it if two put it in opposite orders, each by more than any stated margin, and it's otherwise too close to tell if one is within that margin. Signs are counted likewise. A percentage is null where the mean size is within the margin. Agreement between methods doesn't show that they're right.", "quantities": [{"quantity": "the electron barrier at the top electrode, with the polarisation pointing towards it, with HSE06's band edges, in eV", "methods_and_checks": ["Each is a shorted, periodic stack at 0 K, relaxed in r²SCAN+rVV10 in VASP from one domain, with interfaces that the learned potential PET-MAD proposed. The other methods are single points on that structure. The electrodes are strained onto the film, by amounts and in cells that can differ between members. An alloy is one ordered arrangement. A stack with an electrode of pure Fe, Co or Ni has collinear spin, and any other has no spin, even if it's magnetic. A barrier is the distance from the Fermi level to the film's band edge, extrapolated to its outermost cations along the straight line of the electrostatic potential at its middle's atoms, whose slope is the field. In a polar (001) fluorite that line is fitted with a tail from each face, which falls to 31% a plane, so its field is the one that the middle would have without the faces' distortions. The values with HSE06's edges are r²SCAN+rVV10's, moved by HSE06's shift of the edge in the film's bulk, so for one bulk their changes are r²SCAN+rVV10's own. These ideal interfaces miss our marks against measured ones, which are rough, oxidised and full of defects. Our 52 barriers with HSE06's edges are a mean of 0.6 eV (28%) off, counting three that we couldn't calculate as wholly wrong, and their changes between electrodes 0.47 eV (94%), with 71% of signs right. In GaN the Fermi level always came out too near the valence band, by up to 1.2 eV. In our own tests, HSE06 in the whole stack differed from its edges alone by a mean of 0.15 eV, and by up to 0.7 (25%). An electrode twice as thick moved two stacks' barriers by up to 0.07 eV (3%), and Quantum ESPRESSO matched VASP's PBEsol barriers to a mean of 0.01 eV (under 1%). Faces of nearly the same energy can have very different barriers, and the search can miss a lower one. Between HfO₂, Hf₀.₅Zr₀.₅O₂ and ZrO₂ on one electrode, beyond the usual shift between those films, 30% of the barriers differed by over 0.25 eV (14% of their mean), and the worst by 2.5 eV, which can reverse the change on switching. So such a difference may come from the face that was found, and not from the film or electrode."], "members": [{"member": "Mo(110)", "note": "Its cell has 83 Å², with an electrode strained by up to 4%. ", "HSE06's edges on r²SCAN+rVV10's line-up": 2.39}, {"member": "Pt(111)", "note": "Its cell has 28 Å², with an electrode strained by up to 2%.", "HSE06's edges on r²SCAN+rVV10's line-up": 2.63}, {"member": "Ti-ended TiN(111)", "note": "Its cell has 28 Å², with an electrode strained by up to 6%. The film is reconstructed at the face that the polarisation points towards, which can move a barrier by several tenths of an eV. ", "HSE06's edges on r²SCAN+rVV10's line-up": 0.95}]}, {"quantity": "the electron barrier at the top electrode, with the polarisation pointing towards it, in eV", "methods_and_checks": ["Each is a shorted, periodic stack at 0 K, relaxed in r²SCAN+rVV10 in VASP from one domain, with interfaces that the learned potential PET-MAD proposed. The other methods are single points on that structure. The electrodes are strained onto the film, by amounts and in cells that can differ between members. An alloy is one ordered arrangement. A stack with an electrode of pure Fe, Co or Ni has collinear spin, and any other has no spin, even if it's magnetic. A barrier is the distance from the Fermi level to the film's band edge, extrapolated to its outermost cations along the straight line of the electrostatic potential at its middle's atoms, whose slope is the field. In a polar (001) fluorite that line is fitted with a tail from each face, which falls to 31% a plane, so its field is the one that the middle would have without the faces' distortions. These ideal interfaces miss our marks against measured ones, which are rough, oxidised and full of defects. Our 52 barriers with HSE06's edges are a mean of 0.6 eV (28%) off, counting three that we couldn't calculate as wholly wrong, and their changes between electrodes 0.47 eV (94%), with 71% of signs right. In GaN the Fermi level always came out too near the valence band, by up to 1.2 eV. In our own tests, HSE06 in the whole stack differed from its edges alone by a mean of 0.15 eV, and by up to 0.7 (25%). An electrode twice as thick moved two stacks' barriers by up to 0.07 eV (3%), and Quantum ESPRESSO matched VASP's PBEsol barriers to a mean of 0.01 eV (under 1%). Faces of nearly the same energy can have very different barriers, and the search can miss a lower one. Between HfO₂, Hf₀.₅Zr₀.₅O₂ and ZrO₂ on one electrode, beyond the usual shift between those films, 30% of the barriers differed by over 0.25 eV (14% of their mean), and the worst by 2.5 eV, which can reverse the change on switching. So such a difference may come from the face that was found, and not from the film or electrode."], "members": [{"member": "Mo(110)", "note": "Its cell has 83 Å², with an electrode strained by up to 4%. ", "r²SCAN+rVV10": 2.05, "PBEsol": 1.7, "LDA": 1.66, "RPBE": 1.81}, {"member": "Pt(111)", "note": "Its cell has 28 Å², with an electrode strained by up to 2%.", "r²SCAN+rVV10": 2.29, "PBEsol": 1.92, "LDA": 1.87, "RPBE": 2.02}, {"member": "Ti-ended TiN(111)", "note": "Its cell has 28 Å², with an electrode strained by up to 6%. The film is reconstructed at the face that the polarisation points towards, which can move a barrier by several tenths of an eV. ", "r²SCAN+rVV10": 0.61, "PBEsol": 0.42, "LDA": 0.37, "RPBE": 0.52}], "agreement": {"all methods": {"on_each_member's_sign": {"agree": 3, "disagree": 0}, "on_each_pair's_order": {"agree": 3, "disagree": 0}}, "PBEsol against r²SCAN+rVV10": {"on_each_member's_sign": {"agree": 3, "disagree": 0}, "on_each_pair's_order": {"agree": 3, "disagree": 0}, "mean_difference": -0.303, "mean_absolute_difference_as_percent_of_the_mean_size": 18.4, "mean_absolute_difference_in_changes_between_members_as_percent_of_their_mean_size": 10.7}, "LDA against r²SCAN+rVV10": {"on_each_member's_sign": {"agree": 3, "disagree": 0}, "on_each_pair's_order": {"agree": 3, "disagree": 0}, "mean_difference": -0.35, "mean_absolute_difference_as_percent_of_the_mean_size": 21.2, "mean_absolute_difference_in_changes_between_members_as_percent_of_their_mean_size": 10.7}, "RPBE against r²SCAN+rVV10": {"on_each_member's_sign": {"agree": 3, "disagree": 0}, "on_each_pair's_order": {"agree": 3, "disagree": 0}, "mean_difference": -0.2, "mean_absolute_difference_as_percent_of_the_mean_size": 12.1, "mean_absolute_difference_in_changes_between_members_as_percent_of_their_mean_size": 10.7}}}, {"quantity": "the electron barrier at the top electrode, with the polarisation pointing away from it, with HSE06's band edges, in eV", "methods_and_checks": ["Each is a shorted, periodic stack at 0 K, relaxed in r²SCAN+rVV10 in VASP from one domain, with interfaces that the learned potential PET-MAD proposed. The other methods are single points on that structure. The electrodes are strained onto the film, by amounts and in cells that can differ between members. An alloy is one ordered arrangement. A stack with an electrode of pure Fe, Co or Ni has collinear spin, and any other has no spin, even if it's magnetic. A barrier is the distance from the Fermi level to the film's band edge, extrapolated to its outermost cations along the straight line of the electrostatic potential at its middle's atoms, whose slope is the field. In a polar (001) fluorite that line is fitted with a tail from each face, which falls to 31% a plane, so its field is the one that the middle would have without the faces' distortions. The values with HSE06's edges are r²SCAN+rVV10's, moved by HSE06's shift of the edge in the film's bulk, so for one bulk their changes are r²SCAN+rVV10's own. These ideal interfaces miss our marks against measured ones, which are rough, oxidised and full of defects. Our 52 barriers with HSE06's edges are a mean of 0.6 eV (28%) off, counting three that we couldn't calculate as wholly wrong, and their changes between electrodes 0.47 eV (94%), with 71% of signs right. In GaN the Fermi level always came out too near the valence band, by up to 1.2 eV. In our own tests, HSE06 in the whole stack differed from its edges alone by a mean of 0.15 eV, and by up to 0.7 (25%). An electrode twice as thick moved two stacks' barriers by up to 0.07 eV (3%), and Quantum ESPRESSO matched VASP's PBEsol barriers to a mean of 0.01 eV (under 1%). Faces of nearly the same energy can have very different barriers, and the search can miss a lower one. Between HfO₂, Hf₀.₅Zr₀.₅O₂ and ZrO₂ on one electrode, beyond the usual shift between those films, 30% of the barriers differed by over 0.25 eV (14% of their mean), and the worst by 2.5 eV, which can reverse the change on switching. So such a difference may come from the face that was found, and not from the film or electrode."], "members": [{"member": "Mo(110)", "note": "Its cell has 83 Å², with an electrode strained by up to 4%. ", "HSE06's edges on r²SCAN+rVV10's line-up": 0.99}, {"member": "Pt(111)", "note": "Its cell has 28 Å², with an electrode strained by up to 2%.", "HSE06's edges on r²SCAN+rVV10's line-up": 1.97}, {"member": "Ti-ended TiN(111)", "note": "Its cell has 28 Å², with an electrode strained by up to 6%. The film is reconstructed at the face that the polarisation points towards, which can move a barrier by several tenths of an eV. ", "HSE06's edges on r²SCAN+rVV10's line-up": -0.42}]}, {"quantity": "the electron barrier at the top electrode, with the polarisation pointing away from it, in eV", "methods_and_checks": ["Each is a shorted, periodic stack at 0 K, relaxed in r²SCAN+rVV10 in VASP from one domain, with interfaces that the learned potential PET-MAD proposed. The other methods are single points on that structure. The electrodes are strained onto the film, by amounts and in cells that can differ between members. An alloy is one ordered arrangement. A stack with an electrode of pure Fe, Co or Ni has collinear spin, and any other has no spin, even if it's magnetic. A barrier is the distance from the Fermi level to the film's band edge, extrapolated to its outermost cations along the straight line of the electrostatic potential at its middle's atoms, whose slope is the field. In a polar (001) fluorite that line is fitted with a tail from each face, which falls to 31% a plane, so its field is the one that the middle would have without the faces' distortions. These ideal interfaces miss our marks against measured ones, which are rough, oxidised and full of defects. Our 52 barriers with HSE06's edges are a mean of 0.6 eV (28%) off, counting three that we couldn't calculate as wholly wrong, and their changes between electrodes 0.47 eV (94%), with 71% of signs right. In GaN the Fermi level always came out too near the valence band, by up to 1.2 eV. In our own tests, HSE06 in the whole stack differed from its edges alone by a mean of 0.15 eV, and by up to 0.7 (25%). An electrode twice as thick moved two stacks' barriers by up to 0.07 eV (3%), and Quantum ESPRESSO matched VASP's PBEsol barriers to a mean of 0.01 eV (under 1%). Faces of nearly the same energy can have very different barriers, and the search can miss a lower one. Between HfO₂, Hf₀.₅Zr₀.₅O₂ and ZrO₂ on one electrode, beyond the usual shift between those films, 30% of the barriers differed by over 0.25 eV (14% of their mean), and the worst by 2.5 eV, which can reverse the change on switching. So such a difference may come from the face that was found, and not from the film or electrode."], "members": [{"member": "Mo(110)", "note": "Its cell has 83 Å², with an electrode strained by up to 4%. ", "r²SCAN+rVV10": 0.65, "PBEsol": 0.44, "LDA": 0.41, "RPBE": 0.53}, {"member": "Pt(111)", "note": "Its cell has 28 Å², with an electrode strained by up to 2%.", "r²SCAN+rVV10": 1.63, "PBEsol": 1.33, "LDA": 1.3, "RPBE": 1.43}, {"member": "Ti-ended TiN(111)", "note": "Its cell has 28 Å², with an electrode strained by up to 6%. The film is reconstructed at the face that the polarisation points towards, which can move a barrier by several tenths of an eV. ", "r²SCAN+rVV10": -0.76, "PBEsol": -0.75, "LDA": -0.75, "RPBE": -0.72}], "agreement": {"all methods": {"on_each_member's_sign": {"agree": 3, "disagree": 0}, "on_each_pair's_order": {"agree": 3, "disagree": 0}}, "PBEsol against r²SCAN+rVV10": {"on_each_member's_sign": {"agree": 3, "disagree": 0}, "on_each_pair's_order": {"agree": 3, "disagree": 0}, "mean_difference": -0.167, "mean_absolute_difference_as_percent_of_the_mean_size": 17.1, "mean_absolute_difference_in_changes_between_members_as_percent_of_their_mean_size": 13.0}, "LDA against r²SCAN+rVV10": {"on_each_member's_sign": {"agree": 3, "disagree": 0}, "on_each_pair's_order": {"agree": 3, "disagree": 0}, "mean_difference": -0.187, "mean_absolute_difference_as_percent_of_the_mean_size": 19.1, "mean_absolute_difference_in_changes_between_members_as_percent_of_their_mean_size": 14.2}, "RPBE against r²SCAN+rVV10": {"on_each_member's_sign": {"agree": 3, "disagree": 0}, "on_each_pair's_order": {"agree": 3, "disagree": 0}, "mean_difference": -0.0933, "mean_absolute_difference_as_percent_of_the_mean_size": 11.8, "mean_absolute_difference_in_changes_between_members_as_percent_of_their_mean_size": 10.0}}}, {"quantity": "the upward polarisation in the film's middle, as a share of the bulk's at the same strain, after relaxing from the upward state", "methods_and_checks": ["Each is a shorted, periodic stack at 0 K, relaxed in r²SCAN+rVV10 in VASP from one domain, with interfaces that the learned potential PET-MAD proposed. The other methods are single points on that structure. The electrodes are strained onto the film, by amounts and in cells that can differ between members. An alloy is one ordered arrangement. A stack with an electrode of pure Fe, Co or Ni has collinear spin, and any other has no spin, even if it's magnetic. The barriers' changes on switching also miss our mark. Eight are a mean of 0.7 eV (130%) from measured ones, which is worse than guessing no change. SrRuO₃'s screening length on BaTiO₃ is 2.1 and 3.4 times two measured ones. An electrode twice as thick moved two stacks' changes by 0.05 eV (14 and 10%). Faces of nearly the same energy can have very different barriers, and the search can miss a lower one. Between HfO₂, Hf₀.₅Zr₀.₅O₂ and ZrO₂ on one electrode, beyond the usual shift between those films, 30% of the barriers differed by over 0.25 eV (14% of their mean), and the worst by 2.5 eV, which can reverse the change on switching. So such a difference may come from the face that was found, and not from the film or electrode."], "members": [{"member": "Mo(110)", "note": "Its cell has 83 Å², with an electrode strained by up to 4%. ", "r²SCAN+rVV10": 1.05}, {"member": "Pt(111)", "note": "Its cell has 28 Å², with an electrode strained by up to 2%.", "r²SCAN+rVV10": 1.01}, {"member": "Ti-ended TiN(111)", "note": "Its cell has 28 Å², with an electrode strained by up to 6%. The film is reconstructed at the face that the polarisation points towards, which can move a barrier by several tenths of an eV. ", "r²SCAN+rVV10": 0.99}]}, {"quantity": "the downward polarisation in the film's middle, as a share of the bulk's at the same strain, after relaxing from the downward state", "methods_and_checks": ["Each is a shorted, periodic stack at 0 K, relaxed in r²SCAN+rVV10 in VASP from one domain, with interfaces that the learned potential PET-MAD proposed. The other methods are single points on that structure. The electrodes are strained onto the film, by amounts and in cells that can differ between members. An alloy is one ordered arrangement. A stack with an electrode of pure Fe, Co or Ni has collinear spin, and any other has no spin, even if it's magnetic. The barriers' changes on switching also miss our mark. Eight are a mean of 0.7 eV (130%) from measured ones, which is worse than guessing no change. SrRuO₃'s screening length on BaTiO₃ is 2.1 and 3.4 times two measured ones. An electrode twice as thick moved two stacks' changes by 0.05 eV (14 and 10%). Faces of nearly the same energy can have very different barriers, and the search can miss a lower one. Between HfO₂, Hf₀.₅Zr₀.₅O₂ and ZrO₂ on one electrode, beyond the usual shift between those films, 30% of the barriers differed by over 0.25 eV (14% of their mean), and the worst by 2.5 eV, which can reverse the change on switching. So such a difference may come from the face that was found, and not from the film or electrode."], "members": [{"member": "Mo(110)", "note": "Its cell has 83 Å², with an electrode strained by up to 4%. ", "r²SCAN+rVV10": 1.06}, {"member": "Pt(111)", "note": "Its cell has 28 Å², with an electrode strained by up to 2%.", "r²SCAN+rVV10": 1.03}, {"member": "Ti-ended TiN(111)", "note": "Its cell has 28 Å², with an electrode strained by up to 6%. The film is reconstructed at the face that the polarisation points towards, which can move a barrier by several tenths of an eV. ", "r²SCAN+rVV10": 1.13}]}, {"quantity": "the top electrode's electron barrier with the polarisation pointing away from it, less that with it pointing towards it, in eV", "methods_and_checks": ["Each is a shorted, periodic stack at 0 K, relaxed in r²SCAN+rVV10 in VASP from one domain, with interfaces that the learned potential PET-MAD proposed. The other methods are single points on that structure. The electrodes are strained onto the film, by amounts and in cells that can differ between members. An alloy is one ordered arrangement. A stack with an electrode of pure Fe, Co or Ni has collinear spin, and any other has no spin, even if it's magnetic. A barrier is the distance from the Fermi level to the film's band edge, extrapolated to its outermost cations along the straight line of the electrostatic potential at its middle's atoms, whose slope is the field. In a polar (001) fluorite that line is fitted with a tail from each face, which falls to 31% a plane, so its field is the one that the middle would have without the faces' distortions. A cubic electrode on a perovskite starts from one registry in both polarities, and otherwise each polarity has its own lowest interfaces. A change in their bonding can outweigh the imperfect screening, and reverse the sign. The barriers' changes on switching also miss our mark. Eight are a mean of 0.7 eV (130%) from measured ones, which is worse than guessing no change. SrRuO₃'s screening length on BaTiO₃ is 2.1 and 3.4 times two measured ones. An electrode twice as thick moved two stacks' changes by 0.05 eV (14 and 10%). Faces of nearly the same energy can have very different barriers, and the search can miss a lower one. Between HfO₂, Hf₀.₅Zr₀.₅O₂ and ZrO₂ on one electrode, beyond the usual shift between those films, 30% of the barriers differed by over 0.25 eV (14% of their mean), and the worst by 2.5 eV, which can reverse the change on switching. So such a difference may come from the face that was found, and not from the film or electrode."], "members": [{"member": "Mo(110)", "note": "Its cell has 83 Å², with an electrode strained by up to 4%. ", "r²SCAN+rVV10": -1.4, "PBEsol": -1.26, "LDA": -1.25, "RPBE": -1.27}, {"member": "Pt(111)", "note": "Its cell has 28 Å², with an electrode strained by up to 2%."}, {"member": "Ti-ended TiN(111)", "note": "Its cell has 28 Å², with an electrode strained by up to 6%. The film is reconstructed at the face that the polarisation points towards, which can move a barrier by several tenths of an eV. ", "r²SCAN+rVV10": -1.37, "PBEsol": -1.17, "LDA": -1.12, "RPBE": -1.24}]}, {"quantity": "the top electrode's effective screening length, in Å", "methods_and_checks": ["Each is a shorted, periodic stack at 0 K, relaxed in r²SCAN+rVV10 in VASP from one domain, with interfaces that the learned potential PET-MAD proposed. The other methods are single points on that structure. The electrodes are strained onto the film, by amounts and in cells that can differ between members. An alloy is one ordered arrangement. A stack with an electrode of pure Fe, Co or Ni has collinear spin, and any other has no spin, even if it's magnetic. A barrier is the distance from the Fermi level to the film's band edge, extrapolated to its outermost cations along the straight line of the electrostatic potential at its middle's atoms, whose slope is the field. In a polar (001) fluorite that line is fitted with a tail from each face, which falls to 31% a plane, so its field is the one that the middle would have without the faces' distortions. The effective screening length is ε₀ times the barrier's change on switching, over the displacement field's. A cubic electrode on a perovskite starts from one registry in both polarities, and otherwise each polarity has its own lowest interfaces. A change in their bonding can outweigh the imperfect screening, and reverse the sign. The barriers' changes on switching also miss our mark. Eight are a mean of 0.7 eV (130%) from measured ones, which is worse than guessing no change. SrRuO₃'s screening length on BaTiO₃ is 2.1 and 3.4 times two measured ones. An electrode twice as thick moved two stacks' changes by 0.05 eV (14 and 10%). Faces of nearly the same energy can have very different barriers, and the search can miss a lower one. Between HfO₂, Hf₀.₅Zr₀.₅O₂ and ZrO₂ on one electrode, beyond the usual shift between those films, 30% of the barriers differed by over 0.25 eV (14% of their mean), and the worst by 2.5 eV, which can reverse the change on switching. So such a difference may come from the face that was found, and not from the film or electrode."], "members": [{"member": "Mo(110)", "note": "Its cell has 83 Å², with an electrode strained by up to 4%. ", "r²SCAN+rVV10": -0.054}, {"member": "Pt(111)", "note": "Its cell has 28 Å², with an electrode strained by up to 2%."}, {"member": "Ti-ended TiN(111)", "note": "Its cell has 28 Å², with an electrode strained by up to 6%. The film is reconstructed at the face that the polarisation points towards, which can move a barrier by several tenths of an eV. ", "r²SCAN+rVV10": -0.052}]}, {"quantity": "the built-in voltage, as the top's electron barrier less the bottom's at no displacement field, in V", "methods_and_checks": ["Each is a shorted, periodic stack at 0 K, relaxed in r²SCAN+rVV10 in VASP from one domain, with interfaces that the learned potential PET-MAD proposed. The other methods are single points on that structure. The electrodes are strained onto the film, by amounts and in cells that can differ between members. An alloy is one ordered arrangement. A stack with an electrode of pure Fe, Co or Ni has collinear spin, and any other has no spin, even if it's magnetic. A barrier is the distance from the Fermi level to the film's band edge, extrapolated to its outermost cations along the straight line of the electrostatic potential at its middle's atoms, whose slope is the field. In a polar (001) fluorite that line is fitted with a tail from each face, which falls to 31% a plane, so its field is the one that the middle would have without the faces' distortions. The four built-in voltages that we checked against measurements were a mean of 1.3 V (about 190%) off, and two had the wrong sign. Faces of nearly the same energy can have very different barriers, and the search can miss a lower one. Between HfO₂, Hf₀.₅Zr₀.₅O₂ and ZrO₂ on one electrode, beyond the usual shift between those films, 30% of the barriers differed by over 0.25 eV (14% of their mean), and the worst by 2.5 eV, which can reverse the change on switching. So such a difference may come from the face that was found, and not from the film or electrode."], "members": [{"member": "Mo(110)", "note": "Its cell has 83 Å², with an electrode strained by up to 4%. "}, {"member": "Pt(111)", "note": "Its cell has 28 Å², with an electrode strained by up to 2%."}, {"member": "Ti-ended TiN(111)", "note": "Its cell has 28 Å², with an electrode strained by up to 6%. The film is reconstructed at the face that the polarisation points towards, which can move a barrier by several tenths of an eV. ", "r²SCAN+rVV10": -1.14, "PBEsol": -1.04, "LDA": -1.05, "RPBE": -1.07}]}, {"quantity": "the energy polarised upwards less downwards, in J/m²", "methods_and_checks": ["Each is a shorted, periodic stack at 0 K, relaxed in r²SCAN+rVV10 in VASP from one domain, with interfaces that the learned potential PET-MAD proposed. The other methods are single points on that structure. The electrodes are strained onto the film, by amounts and in cells that can differ between members. An alloy is one ordered arrangement. A stack with an electrode of pure Fe, Co or Ni has collinear spin, and any other has no spin, even if it's magnetic. These energies have no measured values to be checked against. Faces of nearly the same energy can have very different barriers, and the search can miss a lower one. Between HfO₂, Hf₀.₅Zr₀.₅O₂ and ZrO₂ on one electrode, beyond the usual shift between those films, 30% of the barriers differed by over 0.25 eV (14% of their mean), and the worst by 2.5 eV, which can reverse the change on switching. So such a difference may come from the face that was found, and not from the film or electrode."], "members": [{"member": "Mo(110)", "note": "Its cell has 83 Å², with an electrode strained by up to 4%. ", "r²SCAN+rVV10": -0.81, "LDA": -0.62, "RPBE": -0.86}, {"member": "Pt(111)", "note": "Its cell has 28 Å², with an electrode strained by up to 2%.", "r²SCAN+rVV10": -0.62, "PBEsol": -0.54, "LDA": -0.54}, {"member": "Ti-ended TiN(111)", "note": "Its cell has 28 Å², with an electrode strained by up to 6%. The film is reconstructed at the face that the polarisation points towards, which can move a barrier by several tenths of an eV. ", "r²SCAN+rVV10": -1.41, "PBEsol": -1.46, "LDA": -1.63, "RPBE": -1.22}]}]}